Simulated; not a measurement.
{"formula": "K4Y3USe8", "space_group": "R-3m", "property": "relaxed structure and formation energy", "method": {"name": "r²SCAN+rVV10", "program": "dft", "known_error": "On compounds of Pa to Cm in our tests, with or without rVV10, it missed over 50 measured formation enthalpies by 0.07 to 0.08 eV per atom and 147 volumes by 2.2% on average."}, "notes": ["A learned potential took the relaxation's first steps, and DFT finished it. No distortion of lower symmetry was looked for, except any that an order of spins or orbitals brings, so the crystal may be unstable against one.", "The values with spin–orbit coupling rest on a further run, with no atom moved and the spins started along c. All the others leave it out. With Pa to Cm we haven't tested the coupling's effect on the formation energy against measurement, and it can differ much between functionals and between programs.", "The hull is built from a list of measured and predicted phases of these elements, in the same method. Most of those were relaxed by a learned potential and then loosely by DFT, which in a few left the potential's cell as it was.", "In our tests the cohesive energies of 22 transition metals missed by 0.4 eV per atom on average, and a compound carries its elements' errors in proportion.", "In our tests the cohesive energies of Th to Cm missed by up to 1 eV per atom.", "A label such as K1 counts that element's sites, in the structure's order.", "The formation energy is relative to bcc K, hcp Y (ferromagnetic in r²SCAN+rVV10, unlike the real metal; the moments lower that metal by about 40 meV per Y atom), α-U and trigonal Se.", "Our list of phases has no other structure of this formula, so none was compared.", "A partly filled 5f shell has several states in r²SCAN, and a calculation can end in one that is up to 0.1 eV per atom above the lowest, with another gap and another ranking of the magnetic orders.", "The moments on uranium are the spins alone, without the orbital moment, which opposes the spin and is usually as large or larger. The real moments on uranium, and their order, may be quite different, or they may vanish.", "Uranium has no stable isotope, so this crystal is radioactive.", "Its two gaps alone don't show whether spin–orbit coupling has inverted the bands.", "With spin–orbit coupling a gap in r²SCAN+rVV10 is usually too narrow, unless the bands are inverted, so it needn't be nearer the real one than the gap without.", "r²SCAN+rVV10 can choose the wrong magnetic order, or give one to a crystal that really has none."], "caution": "Some of these results are doubtful; see the notes after them.", "structure": {"cell": {"a": 8.416, "c": 22.697}, "sites": [["K", "3a", 0, 0, 0], ["K", "9e", 0.5, 0, 0], ["Y", "9d", 0.5, 0, 0.5], ["U", "3b", 0, 0, 0.5], ["Se", "6c", 0, 0, 0.2358], ["Se", "18h", 0.1637, 0.8363, 0.0966]], "relaxed_in": "r²SCAN+rVV10", "before_relaxation": {"source": "a calculated one from the Alexandria database", "space_group": "R-3m", "cell": {"a": 8.451, "c": 23.08}, "sites": [["K", "3a", 0, 0, 0], ["K", "9e", 0.5, 0, 0], ["Y", "9d", 0.5, 0, 0.5], ["U", "3b", 0, 0, 0.5], ["Se", "6c", 0, 0, 0.2352], ["Se", "18h", 0.1657, 0.8343, 0.0978]]}}, "values": {"formation_energy_eV_per_atom": -1.946, "energy_above_hull_meV_per_atom": 6, "cohesive_energy_eV_per_atom": 4.72, "band_gap_eV": 0.24, "density_g_per_cm3": 4.63, "volume_Å3_per_atom": 29.01, "magnetic_order": "ferromagnetic", "kind_of_order_is_decided_in_this_method": false, "net_moment_μB_per_formula_unit": 3.0, "formation_energy_with_spin_orbit_eV_per_atom": -1.938, "band_gap_with_spin_orbit_eV": 0.08, "dimensions_of_bonding": 3, "is_polar": false, "nearest_neighbours_Å": {"Y–Se": 2.89, "U–Se": 2.94, "K–Se": 3.24}, "neighbours": {"K1": "6 Se at 3.24 Å [KSe₆ octahedron, angles 79 to 101°]", "K2": "6 Se at 3.29 Å [KSe₆ octahedron, angles 80 to 100°]", "Y": "6 Se at 2.89 Å [YSe₆ octahedron, angles 87 to 93°]", "U": "6 Se at 2.94 Å [USe₆ octahedron, angles 86 to 94°]", "Se1": "3 Y at 2.89 Å and 3 K at 3.29 Å", "Se2": "2 Y at 2.89 Å, 1 U at 2.94 Å and 3 K (1 at 3.24 and 2 at 3.29 Å)"}, "lowest_mixture_of_other_formulas": [{"formula": "KYSe2", "space_group": "R-3m", "share_of_atoms": 0.75, "formation_energy_eV_per_atom": -2.06, "structure_is_by_analogy": true}, {"formula": "KUSe2", "space_group": "R-3m", "share_of_atoms": 0.25, "formation_energy_eV_per_atom": -1.63, "structure_is_from": "Alexandria"}], "energy_above_that_mixture_meV_per_atom": 6}, "notes_on_the_results": {"notes": ["Through its 6 Se, Y shares edges with 4 Y and 2 U. Through its 6 Se, U shares edges with 6 Y. That count leaves out K.", "The magnetic order is undecided, since the lowest states are too close to rank with confidence. The spins lie 8.4 Å or more apart and hardly couple, so they would be paramagnetic at all but the lowest temperatures.", "The gap depends on the order: in r²SCAN+rVV10 and on the same k-points, another state, with opposed spins and no net moment, has a gap that is 0.07 eV wider.", "Whether the band gap is direct is left open, since the calculated cell is nearly 4 copies of a smaller one, whose bands it folds together. r²SCAN puts the filled 5f levels of uranium too high and the empty ones too low, so the real gap may be much wider than r²SCAN's."]}, "run_times": {"relaxation_and_ground_state": ["The learned potential PET-OMat, first guess at the structure, which DFT may not use (16 atoms): 11 s on 4 vCPUs (Intel Xeon).", "r²SCAN+rVV10 single point, 4 runs (16 atoms): from 28 s (3×3×3 k-mesh, light settings) to 77 s (25 k-points, spin-polarised) on 4 vCPUs (Intel Xeon), summing to 3.7 min.", "r²SCAN+rVV10 single point, 7 runs (spin-polarised): from 17 s (16 atoms, 128 k-points) to 3.5 min (32 atoms, 16 k-points, light settings) on 16 vCPUs, summing to 11 min.", "r²SCAN+rVV10 relaxation (16 atoms, 50 k-points, spin-polarised, 6 steps): 2.0 min on 16 vCPUs (Intel Xeon).", "r²SCAN+rVV10 single point with band energies, 3 runs (16 atoms, spin-polarised): from 16 s (98 k-points, bands at 3 k-points) to 48 s (98 k-points, bands at 50 k-points) on 16 vCPUs, summing to 1.7 min.", "r²SCAN+rVV10+SOC single point with band energies, 2 runs (16 atoms, 3×3×3 k-mesh): 5.0 min (bands at 10 k-points) and 9.5 min (with a search for the band edges over many further k-points) on 16 vCPUs (Intel Xeon).", "Together these used 8.2 vCPU-hours."]}}